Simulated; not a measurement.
{"formula": "SrGeRuO6", "space_group": "P-31c", "property": "relaxed structure and formation energy", "method": {"name": "r²SCAN", "program": "dft", "known_error": "On oxides and halides in our tests, it missed measured formation enthalpies by 0.07 eV per atom and volumes by 1% on average. Its competing phases and elements may have used one too. Put on one zero, their energies agreed within 0.13 meV per atom in nine of ten, but about one magnetic run in fifty ended in another state."}, "notes": ["A learned potential took the relaxation's first steps, and DFT finished it. No distortion of lower symmetry was looked for, except any that an order of spins or orbitals brings, so the crystal may be unstable against one.", "The hull is built from a list of measured and predicted phases of these elements, in the same method. Most of those were relaxed by a learned potential and then loosely by DFT, which in a few left the potential's cell as it was.", "In our tests the cohesive energies of 22 transition metals missed by 0.4 eV per atom on average, and a compound carries its elements' errors in proportion.", "Our list of phases has no other structure of this formula, so none was compared.", "Its gap is called direct or indirect in the zone of the magnetic cell, which is twice as large as the crystal's primitive cell and folds its bands.", "The calculation leaves out spin–orbit coupling, which is strong on Ru, and can change or remove the moments, and with them the order and any gap.", "r²SCAN can choose the wrong magnetic order, or give one to a crystal that really has none."], "caution": "Some of these results are doubtful; see the notes after them.", "structure": {"cell": {"a": 5.073, "c": 10.736}, "sites": [["Sr", "2b", 0, 0, 0], ["Ge", "2c", "1/3", "2/3", 0.25], ["Ru", "2d", "2/3", "1/3", 0.25], ["O", "12i", 0.0026, 0.3878, 0.1505]], "relaxed_in": "r²SCAN", "before_relaxation": {"source": "a calculated one from the Alexandria database", "space_group": "P-31c", "cell": {"a": 5.144, "c": 10.848}, "sites": [["Sr", "2b", 0, 0, 0], ["Ge", "2c", "1/3", "2/3", 0.25], ["Ru", "2d", "2/3", "1/3", 0.25], ["O", "12i", 0.0031, 0.385, 0.1505]]}}, "values": {"formation_energy_eV_per_atom": -1.787, "energy_above_hull_meV_per_atom": 52, "cohesive_energy_eV_per_atom": 5.01, "band_gap_eV": 0.49, "gap_is_direct": false, "least_direct_gap_eV": 0.51, "density_g_per_cm3": 4.96, "volume_Å3_per_atom": 13.3, "magnetic_order": "antiferromagnetic", "kind_of_order_is_decided_in_this_method": true, "net_moment_μB_per_formula_unit": 0.0, "dimensions_of_bonding": 3, "is_polar": false, "nearest_neighbours_Å": {"Ge–O": 1.89, "Ru–O": 1.91, "Sr–O": 2.54}, "neighbours": {"Sr": "6 O at 2.54 Å [SrO₆ octahedron, angles 84 to 96°]", "Ge": "6 O at 1.89 Å [GeO₆ octahedron, angles 80 to 99°]", "Ru": "6 O at 1.91 Å [RuO₆ octahedron, angles 79 to 99°]", "O": "1 Ge at 1.89 Å, 1 Ru at 1.91 Å (Ge–O–Ru 101°) and 1 Sr at 2.54 Å"}, "shortest_distances_of_other_pairs_Å": {"Ge–Ru": 2.93, "Sr–Ge": 3.97, "Sr–Ru": 3.97}, "lowest_mixture_of_other_formulas": [{"formula": "SrRu2O6", "space_group": "P-31m", "share_of_atoms": 0.5, "formation_energy_eV_per_atom": -1.666, "structure_is_from": "the Materials Project"}, {"formula": "SrGe4O9", "space_group": "P321", "share_of_atoms": 0.259, "formation_energy_eV_per_atom": -2.076, "structure_is_from": "the Materials Project"}, {"formula": "SrGeO3", "space_group": "P-1", "share_of_atoms": 0.185, "formation_energy_eV_per_atom": -2.521, "structure_is_from": "the Materials Project"}, {"formula": "O2", "space_group": "C2/m", "share_of_atoms": 0.056, "formation_energy_eV_per_atom": -0.028, "structure_is_from": "the Materials Project"}], "energy_above_that_mixture_meV_per_atom": 52}, "notes_on_the_results": {"notes": ["Through its 6 O, Sr shares corners with 6 Ge and 6 Ru. Through its 6 O, Ge shares edges with 3 Ru, and corners with 6 Sr. Through its 6 O, Ru shares edges with 3 Ge, and corners with 6 Sr.", "The formation energy is relative to fcc Sr (ferromagnetic in r²SCAN, unlike the real metal; the moments lower that metal by about 8 meV per Sr atom), diamond Ge, hcp Ru and O₂ molecules.", "The starting structure's symmetry leaves electrons in a partly filled degenerate level, so strains that split it were tried too, and led to this state.", "A distortion to a lower symmetry strains the crystal by up to 2.6% and shifts atoms by up to 0.09 Å, which is averaged out in the structure that is given. Before that averaging, Ru has 6 O at 1.85 to 1.97 Å.", "Without a U, the gap in r²SCAN of a compound with moments on an open d shell can be several times too narrow."]}, "run_times": {"relaxation_and_ground_state": ["The learned potential PET-MAD, first guess at the structure, which DFT may not use (18 atoms): 13 s on 4 vCPUs (AMD EPYC).", "r²SCAN single point, 4 runs (18 atoms): from 12 s (48 k-points, spin-polarised) to 19 s (144 k-points, spin-polarised, light settings) on 4 vCPUs (AMD EPYC), summing to 60 s.", "r²SCAN single point, 22 runs (spin-polarised): from 8 s (18 atoms, 147 k-points, light settings) to 42 s (36 atoms, 96 k-points) on 16 vCPUs (AMD EPYC), summing to 6.6 min.", "r²SCAN relaxation, 3 runs (spin-polarised): from 17 s (18 atoms, 256 k-points, 5 steps) to 61 s (36 atoms, 48 k-points, 10 steps) on 16 vCPUs (AMD EPYC), summing to 2.2 min.", "r²SCAN single point with band energies, 3 runs (36 atoms, 96 k-points, spin-polarised): from 39 s (bands at 15 k-points) to 3.1 min (bands at 45 k-points) on 16 vCPUs (AMD EPYC), summing to 6.0 min.", "Together these used 4.0 vCPU-hours."]}}